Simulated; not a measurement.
{"formula": "RbCaFe4As4", "space_group": "P4/mmm", "property": "a calculation that gave no result", "of": {"calculation": "a search for hops in a learned potential", "settings": {"ion": "As", "by": "vacancy"}}, "method": {"name": "a search for hops in a learned potential, for the crystal as relaxed in r²SCAN", "program": "UPET 0.3.1, and the DFT code"}, "notes": ["The remaining notes are on the crystal's structure and ground state.", "r²SCAN puts the magnetic metals Cr, Fe and Co too low in energy beside many of their compounds, so one that has been made can seem unstable, most of all where that element is among its competing phases.", "In square sheets of Fe in tetrahedra, r²SCAN gives moments that are too large, and often a gap. Real crystals with such sheets are mostly metals, with smaller moments or, as in FeSe and LiFeAs, no magnetic order.", "r²SCAN can give a metal moments that are too large, or that the real one lacks, and can choose the wrong order."], "caution": "The crystal's structure or ground state is in some doubt; see the notes after the results.", "structure": {"cell": {"a": 3.911, "c": 13.468}, "sites": [["Rb", "1a", 0, 0, 0], ["Ca", "1d", 0.5, 0.5, 0.5], ["Fe", "4i", 0, 0.5, 0.272], ["As", "2g", 0, 0, 0.3804], ["As", "2h", 0.5, 0.5, 0.1669]], "relaxed_in": "r²SCAN", "starting_structure": "a calculated one from the Materials Project"}, "ground_state": {"method": "r²SCAN", "program": "dft", "energy_above_hull_meV_per_atom": 25, "magnetic_order": "antiferromagnetic"}, "notes_on_the_results": {"notes": ["No barrier is given for As by vacancies, since the lowest path that was found between As's own sites needs a hop of 3.91 Å, while Fe's lie 2.41 Å from them, so that a cycle of jumps through those, which isn't tried, may be lower. So DFT had no sound path to calculate. The search ran in the learned potential PET-OMat, in a supercell of 80 atoms that repeats every 11.1 Å, with the crystal's lattice held. The vacancy and its saddles were then relaxed again in a cell of 320 atoms (20.6 Å), whose energies are given. The vacancy is lowest at As1. It is 0.35 eV higher at As2. Energies are counted from the vacancy's lowest form. The vacancy's lowest hops are one from As1 to As1, of 3.22 Å along c, with its saddle at 1.32 eV; one from As1 to As1, of 3.91 Å along a, at 1.58 eV; one from As2 to As2, of 3.91 Å along a, at 1.91 eV; one from As1 to As2, of 3.99 Å, at 2.17 eV; one from As2 to As2, of 5.53 Å along ⟨110⟩, at 2.60 eV. Of 9 candidate hops, 8 were followed to a saddle. The search dropped 1 of the 9 beforehand, for lying over about 5 eV halfway or for sliding to another resting place. As the potential relaxes them, without DFT, the hops that it followed to a saddle cross the crystal in the ab plane at 1.58 eV, which fails a check and may be far off. That figure doesn't count as a value. Every barrier, place, length and energy here, but the perfect crystal's, comes from structures that the learned potential relaxed and DFT didn't. Within one search, any second potential only recalculates the energies, with no atom moved, and its figures aren't given here.", "The remaining notes are on the crystal's structure and ground state.", "In its magnetic order, a distortion strains the crystal by up to 1.7%, which is averaged out in the structure that is given."]}, "run_times": {"this_calculation": ["The learned potential PET-OMat, relaxations and nudged elastic bands for a vacancy's hops, then single points of the smaller cell in MACE-MPA-0 (79 atoms, at least 8 paths, minima and saddles relaxed again with 319 atoms): 12 min on 16 vCPUs (AMD EPYC)."]}}